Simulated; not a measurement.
{"formula": "La4Rh3", "space_group": "I-43d", "property": "dilute substitutional solute", "of": {"solute": "Pd"}, "method": {"name": "r²SCAN supercell, relaxed in a fixed cell and corrected for its strain", "program": "dft", "known_error": "In pure non-magnetic metals, plain r²SCAN missed 22 measured heats of solution by 0.13 eV on average and up to 0.5, 32 changes of volume by 0.6 Å³ and up to 3.8, with transition metals' the worst, and 18 bindings with a vacancy by 0.07 eV and up to 0.2, and all three heats at saturation were 0.3 to 0.7 eV too high; no compound was checked."}, "notes": ["One atom of Pd took the place of one of Rh or La in a supercell of 56 atoms that repeats every 12.7 Å, and the atoms were relaxed in the fixed cell. Each of two unlike sites was calculated."], "structure": {"cell": {"a": 8.989}, "sites": [["La", "16c", 0.0535, 0.0535, 0.0535], ["Rh", "12a", 0.375, 0, 0.25]], "relaxed_in": "r²SCAN", "starting_structure": "a measured one from the Crystallography Open Database"}, "values": {"replaces": "Rh", "heat_of_solution_from_its_element_eV": -1.61, "chemical_potential_of_the_replaced_atom_for_that_heat_from_its_element_eV": -1.44, "heat_of_solution_at_saturation_eV": -0.02, "change_of_volume_Å3_per_solute_atom": 4.1}, "ground_state": {"method": "r²SCAN", "program": "dft", "energy_above_hull_meV_per_atom": 0, "magnetic_order": "none"}, "notes_on_the_results": {"notes": ["Its heat of solution on Rh is −1.61 eV, counted from fcc Pd (space group Fm-3m, ferromagnetic in r²SCAN, unlike the real metal; the moments lower that metal by about 10 meV per Pd atom), so dissolving it gives off heat. That is for the growth of the host that favours the solute most, with a chemical potential, counted from the element at 0 K, of −1.44 eV for Rh, in equilibrium with solid La₅Rh₃ from Alexandria. The heat would be 0.63 eV on La, in the growth that favours each. So those differences needn't be site preferences. The Pd prefers the site of Rh to that of La by 2.32 eV where the host is grown poorest in Rh, and the site of Rh to that of La by 2.15 eV where it is poorest in La. At saturation the heat on Rh is −0.02 eV, with chemical potentials, counted from the elements at 0 K, of −1.50 eV for Pd and −1.34 eV for Rh, in equilibrium with solid La₈Rh₅Pd from Alexandria. That heat depends on how stable solid La₈Rh₅Pd really is, for which only a predicted structure was used. With little or no cost even then, it may dissolve far beyond the dilute limit, or form a compound that isn't listed.", "With the Pd on Rh, relaxing moves the nearest atoms: 4 La by 0.10 Å outwards. The Pd stays on the site, and as nearest neighbours has 8 La at 2.94 to 3.43 Å. By the cell's stress and the host's bulk modulus, each atom of Pd would swell the crystal by 4.1 Å³, or 16% of a mean atom's volume. The Pd has next to no moment.", "On La the Pd would change the volume by −20.8 Å³, ends 0.88 Å off the site, and has 6 Rh at 2.79 to 2.98 Å and 4 La at 3.04 to 3.14 Å.", "No site between the atoms was calculated. Each cell was relaxed again after the Pd had been pushed 0.3 Å off its place, so that no symmetry could hold it. That gained no more than 0.02 eV. A lower form may still have been missed. Zero-point motion and the entropy of vibrations are left out."]}, "run_times": {"this_property": ["Choice of a supercell: 3 s on 16 vCPUs (AMD EPYC).", "r²SCAN single point, 3 runs (14 atoms, 500 k-points): 41 to 45 s each on 4 vCPUs (AMD EPYC), summing to 2.1 min.", "r²SCAN single point, 4 runs (56 atoms): from 57 s (16 k-points, spin-polarised) to 3.1 min (5×5×5 k-mesh) on 16 vCPUs (AMD EPYC), summing to 8.2 min.", "r²SCAN relaxation in a fixed cell, 6 runs (56 atoms, 16 k-points): from 40 s (3 steps) to 2.3 min (5 steps) on 16 vCPUs (AMD EPYC), summing to 8.3 min.", "Together these used 4.6 vCPU-hours.", "Its runs, timed or not, include those on the perfect crystal, but not any shared ones behind its elements' energies and its competing phases."]}}